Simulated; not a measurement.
{"material": "Ta₂Ni on InAlAs₂(001)", "family": "metallic compounds on III–V and II–VI semiconductors", "design": {"semiconductor": "InAlAs2", "face": "(001)", "contact": "Ta2Ni"}, "name": "Ta₂Ni on InAlAs₂(001)", "semiconductor": "InAlAs2", "semiconductor_face": "(001)", "contact": "Ta2Ni", "contact_structure": "relaxed from COD 1524530", "contact_space_group": "I4/mcm", "spin": "none, so any magnetic order is left out", "terminating_element": null, "segregated_element": null, "method": "Periodic cells of alternating semiconductor and contact, each with two interfaces and its own orientation of the contact, which takes the strain. The learned potential PET-MAD chose each cell's endings and arrangement. Our DFT code then relaxed all but the semiconductor's middle in r²SCAN (PAW, 480 eV). A barrier joins r²SCAN's Fermi level to the bulk's HSE06 band edges through the electrostatic potential in that middle, with spin–orbit coupling in the valence edge. It and the interface energy are means of the cell's two interfaces. The interface energy is against the bulk semiconductor and the strained contact, whose strain energy is the learned potential's, at the chemical potentials given, which are in the middle of any range that is left free, and against the pure element for any added atoms. That with no reservoir has each cell at the potentials that favour it least, of those that the two crystals allow with the difference between the two mixed elements held as given. A relaxation has settled once its forces are under 0.12 eV/Å and the next step promises under 0.03 eV, or once they are under 0.35 eV/Å and two steps have gained under 0.03 eV.", "check_against_measurements": {"summary": "This method failed its comparison with measurements on such contacts. Against 47 published barriers of cleanly laid contacts on III–V crystals, nearly all pure metals and two on an antimony-covered face, it was 0.30 eV off (root mean square), and 0.19 eV too low on average. The difference between two contacts on one crystal was 0.22 eV off, which is worse than the 0.17 eV of predicting none, though the difference between two semiconductors under one metal did beat that. These compounds, the ordered alloys and interface energies are unchecked. So these values are this method's, and aren't known to be a real contact's.", "properties": {}}, "notes": ["arsenic's chemical potential is against its layers as r²SCAN relaxed them, which lie much further apart than in grey arsenic", "every interface is clean and at 0 K; the search lets the outer 3 to 4 Å of each crystal mix, which for a reactive metal can take up most or all of the contact, as that may be only 11 Å thick", "the search is short and can miss the lowest arrangement, and the barriers have no image lowering or band bending", "the k-mesh is shifted to leave out the zone's centre, so states at a band's very edge aren't sampled; a negative barrier means that the Fermi level lies in the band, and its size is rough", "VASP supplied the band edges' small steps from the k-mesh to the true extrema, and the spin–orbit shift", "the two mixed elements' chemical potentials differ as the energies of formation of InAs and AlAs do, or as nearly as the contact allows", "InAlAs₂ is an ordered crystal, which stands for the alloy with equal parts"], "caution": "Some of these results are doubtful; see the notes after them.", "electron_barrier_eV": 0.66, "hole_barrier_eV": 0.7, "hse06_band_gap_eV": 1.36, "interface_energy_J_per_m2": 0.68, "interface_energy_with_no_reservoir_J_per_m2": 1.12, "values_are": "means over the cells", "cells_without_a_result": 0, "barrier_standard_error_eV": 0.1, "barrier_standard_error_is": "from the 0.14 eV by which such a contact's cells usually scatter", "chemical_potentials_against_the_elements_eV": {"In": -0.37, "Al": -0.85, "As": -0.37, "Ta": -0.19, "Ni": -0.38}, "cells": [{"contact_face": "(110)", "contact_strains_percent": [3.0, -5.0], "area_angstrom2": 103.6, "formula": "Al20As48In25Ni40Ta60", "electron_barrier_eV": 0.67, "hole_barrier_eV": 0.69, "interface_energy_J_per_m2": 0.55, "depth_of_the_deepest_atom_whose_bonding_differs_from_the_bulks_angstrom": 4.4, "k_mesh": [4, 2, 1], "largest_force_eV_per_angstrom": 0.062, "relaxation_settled": true, "thickest_mixed_layer_angstrom": 0.4, "contact_atoms": 100, "contact_atoms_over_3.6_angstrom_from_the_semiconductors": 50, "structure_from_the_learned_potential": {"lattice_angstrom": [[-8.311, 0.0, 0.0], [-4.156, -12.467, 0.0], [-0.046, 2.957, 36.381]], "species": ["Ta", "Ta", "Ta", "Ta", "Ta", "Ta", "Ta", "Ta", "Ta", "Ta", "Ta", "Ta", "Ta", "Ta", "Ta", "As", "As", "As", "Ni", "Ni", "Ni", "Ni", "Ni", "Ni", "As", "Ni", "Ni", "As", "Ni", "Ni", "As", "In", "In", "In", "In", "In", "In", "In", "As", "As", "As", "As", "As", "As", "Al", "Al", "Al", "Al", "Al", "Al", "As", "As", "As", "As", "As", "As", "In", "In", "In", "In", "In", "In", "As", "As", "As", "As", "As", "As", "Al", "Al", "Al", "Al", "Al", "Al", "As", "As", "As", "As", "As", "As", "In", "In", "In", "In", "In", "In", "As", "As", "As", "As", "As", "As", "Al", "Al", "Al", "Al", "Al", "Al", "As", "As", "As", "As", "As", "As", "In", "In", "In", "In", "In", "In", "As", "As", "As", "Al", "Al", "Ni", "Ni", "Ni", "Ni", "Ni", "Ni", "Ni", "Ni", "As", "As", "Ni", "Ni", "As", "Ta", "Ta", "Ta", "Ta", "Ta", "Ta", "Ta", "Ta", "Ta", "Ta", "Ta", "Ta", "Ta", "Ta", "Ta", "Ta", "Ta", "Ta", "Ta", "Ta", "Ni", "Ni", "Ni", "Ni", "Ni", "Ni", "Ni", "Ni", "Ni", "Ni", "Ta", "Ta", "Ta", "Ta", "Ta", "Ta", "Ta", "Ta", "Ta", "Ta", "Ta", "Ta", "Ta", "Ta", "Ta", "Ta", "Ta", "Ta", "Ta", "Ta", "Ni", "Ni", "Ni", "Ni", "Ni", "Ni", "Ni", "Ni", "Ni", "Ni", "Ta", "Ta", "Ta", "Ta", "Ta"], "cartesian_positions_angstrom": [[-2.835, -6.288, -15.128], [-5.645, -6.285, -15.116], [-2.835, -1.281, -15.066], [-5.624, -11.282, -15.06], [-11.137, -11.286, -15.057], [-1.463, -3.796, -15.057], [-5.635, -1.295, -15.044], [-7.008, -8.773, -15.045], [-9.765, -8.774, -15.046], [-7.018, -3.796, -15.033], [-4.226, -8.818, -13.817], [-4.226, -3.761, -13.727], [-8.381, -1.34, -13.645], [-8.381, -11.215, -13.636], [-8.408, -6.304, -13.633], [-4.226, -6.29, -12.875], [-4.209, -1.226, -12.751], [-4.212, -11.33, -12.734], [-2.159, -2.531, -12.687], [-6.265, -10.015, -12.668], [-6.334, -5.076, -12.684], [-10.487, -10.006, -12.655], [-2.175, -5.063, -12.653], [-6.319, -2.563, -12.646], [-8.443, -3.812, -12.613], [-6.247, -7.55, -12.598], [-10.517, -7.546, -12.6], [-8.376, -8.76, -12.601], [-6.29, -12.507, -12.472], [-10.442, -12.516, -12.476], [-4.95, -3.883, -11.169], [-4.23, -8.717, -10.924], [-10.287, -6.256, -10.32], [-6.326, -6.251, -10.274], [-6.449, -10.99, -10.257], [-2.026, -1.644, -10.262], [-10.258, -11.006, -10.246], [-6.31, -1.577, -10.195], [-4.182, -10.449, -8.698], [-4.126, -6.292, -8.681], [-4.128, -1.957, -8.623], [-8.336, -2.07, -8.6], [-8.322, -6.219, -8.586], [-8.34, -10.407, -8.55], [-8.307, -8.295, -7.248], [-8.308, -4.142, -7.238], [-4.146, -8.341, -7.287], [-4.152, -4.131, -7.355], [-4.149, 0.016, -7.178], [-0.008, -0.032, -7.233], [-10.392, -8.321, -5.915], [-2.1, -4.155, -5.932], [-6.218, -8.318, -5.92], [-6.206, -4.154, -5.934], [-10.405, -12.462, -5.889], [-6.219, -12.457, -5.878], [-10.389, -10.389, -4.298], [-2.078, -6.233, -4.298], [-6.233, -10.389, -4.298], [-6.233, -6.233, -4.298], [-6.233, -2.078, -4.298], [-2.078, -2.078, -4.298], [-8.311, -10.389, -2.695], [-8.311, -6.233, -2.695], [-4.156, -10.389, -2.695], [-4.156, -6.233, -2.695], [-4.156, -2.078, -2.695], [-8.311, -2.078, -2.695], [-8.311, -8.311, -1.348], [-8.311, -4.156, -1.348], [-4.156, -8.311, -1.348], [-4.156, -4.156, -1.348], [-4.156, 0.0, -1.348], [0.0, 0.0, -1.348], [-10.389, -8.311, 0.0], [-2.078, -4.156, 0.0], [-6.233, -8.311, 0.0], [-6.233, -4.156, 0.0], [-10.389, -12.467, 0.0], [-6.233, -12.467, 0.0], [-10.389, -10.389, 1.603], [-2.078, -6.233, 1.603], [-6.233, -10.389, 1.603], [-6.233, -6.233, 1.603], [-6.233, -2.078, 1.603], [-2.078, -2.078, 1.603], [-8.311, -10.389, 3.206], [-8.311, -6.233, 3.206], [-4.156, -10.389, 3.206], [-4.156, -6.233, 3.206], [-4.156, -2.078, 3.206], [-8.311, -2.078, 3.206], [-8.311, -8.311, 4.554], [-8.311, -4.156, 4.554], [-4.156, -8.311, 4.554], [-4.156, -4.156, 4.554], [-4.156, 0.0, 4.554], [0.0, 0.0, 4.554], [-10.452, -8.323, 5.982], [-2.116, -4.255, 5.868], [-6.191, -8.319, 5.998], [-6.183, -4.212, 5.895], [-10.428, -12.384, 5.866], [-6.184, -12.425, 5.894], [-2.042, -2.131, 7.397], [-6.206, -2.039, 7.398], [-10.654, -10.447, 7.68], [-2.329, -6.201, 7.679], [-6.06, -10.46, 7.701], [-6.071, -6.176, 7.701], [-8.261, -3.685, 8.71], [-4.108, -0.489, 8.71], [-8.38, -8.321, 8.842], [-8.424, -10.757, 10.035], [-8.424, -5.881, 10.037], [-2.259, -2.036, 9.98], [-6.411, -2.132, 9.982], [-2.147, -4.589, 10.038], [-10.458, -12.048, 10.036], [-10.471, -9.548, 10.096], [-10.472, -7.088, 10.098], [-6.365, -9.537, 10.109], [-6.363, -7.097, 10.108], [-4.28, -3.376, 10.087], [-8.438, -0.796, 10.087], [-6.377, -4.633, 10.084], [-6.377, -12.002, 10.077], [-4.261, -8.318, 10.097], [-4.252, -10.794, 11.033], [-4.252, -5.84, 11.037], [-8.463, -3.314, 11.26], [-4.306, -0.853, 11.261], [-8.422, -8.318, 11.405], [-9.806, -5.816, 12.494], [-9.806, -10.821, 12.494], [-7.053, -10.812, 12.497], [-7.054, -5.825, 12.497], [-2.898, -3.327, 12.466], [-5.672, -3.336, 12.467], [-7.054, -0.841, 12.465], [-1.517, -0.832, 12.466], [-2.892, -8.319, 12.503], [-5.638, -8.317, 12.508], [-4.272, -5.826, 13.821], [-8.437, -3.329, 13.949], [-4.281, -0.837, 13.949], [-4.272, -10.812, 13.819], [-8.428, -8.319, 14.054], [-6.339, -7.061, 14.711], [-2.21, -4.583, 14.694], [-6.36, -2.084, 14.694], [-6.344, -12.053, 14.694], [-10.522, -9.579, 14.709], [-6.346, -4.584, 14.694], [-2.202, -2.083, 14.694], [-10.523, -12.055, 14.696], [-6.338, -9.578, 14.711], [-10.52, -7.061, 14.709], [-8.432, -5.809, 15.546], [-4.279, -3.345, 15.494], [-8.434, -0.822, 15.501], [-8.433, -10.829, 15.545], [-4.274, -8.321, 15.484], [-7.091, -8.323, 16.926], [-2.94, -5.826, 16.911], [-7.096, -3.331, 16.909], [-2.94, -0.834, 16.912], [-11.252, -10.816, 16.921], [-5.616, -5.826, 16.912], [-1.463, -3.333, 16.907], [-5.62, -0.836, 16.914], [-5.615, -10.816, 16.919], [-9.775, -8.325, 16.927], [-4.275, -8.33, 18.305], [-8.433, -5.828, 18.354], [-4.28, -3.322, 18.301], [-8.434, -0.829, 18.324], [-8.435, -10.807, 18.346], [-6.352, -9.564, 19.13], [-10.505, -7.081, 19.127], [-6.367, -4.574, 19.111], [-2.191, -2.082, 19.107], [-10.52, -12.056, 19.136], [-6.36, -7.081, 19.127], [-2.192, -4.575, 19.109], [-6.372, -2.082, 19.116], [-6.351, -12.054, 19.128], [-10.513, -9.566, 19.135], [-8.432, -8.318, 19.988], [-4.278, -5.83, 19.884], [-8.438, -3.331, 19.981], [-4.282, -0.839, 19.924], [-4.278, -10.812, 19.976]]}, "structure_relaxed_in_r2scan": {"lattice_angstrom": [[-8.311, 0.0, 0.0], [-4.156, -12.467, 0.0], [-0.061, 2.971, 36.417]], "species": ["Ta", "Ta", "Ta", "Ta", "Ta", "Ta", "Ta", "Ta", "Ta", "Ta", "Ta", "Ta", "Ta", "Ta", "Ta", "As", "As", "As", "Ni", "Ni", "Ni", "Ni", "Ni", "Ni", "As", "Ni", "Ni", "As", "Ni", "Ni", "As", "In", "In", "In", "In", "In", "In", "In", "As", "As", "As", "As", "As", "As", "Al", "Al", "Al", "Al", "Al", "Al", "As", "As", "As", "As", "As", "As", "In", "In", "In", "In", "In", "In", "As", "As", "As", "As", "As", "As", "Al", "Al", "Al", "Al", "Al", "Al", "As", "As", "As", "As", "As", "As", "In", "In", "In", "In", "In", "In", "As", "As", "As", "As", "As", "As", "Al", "Al", "Al", "Al", "Al", "Al", "As", "As", "As", "As", "As", "As", "In", "In", "In", "In", "In", "In", "As", "As", "As", "Al", "Al", "Ni", "Ni", "Ni", "Ni", "Ni", "Ni", "Ni", "Ni", "As", "As", "Ni", "Ni", "As", "Ta", "Ta", "Ta", "Ta", "Ta", "Ta", "Ta", "Ta", "Ta", "Ta", "Ta", "Ta", "Ta", "Ta", "Ta", "Ta", "Ta", "Ta", "Ta", "Ta", "Ni", "Ni", "Ni", "Ni", "Ni", "Ni", "Ni", "Ni", "Ni", "Ni", "Ta", "Ta", "Ta", "Ta", "Ta", "Ta", "Ta", "Ta", "Ta", "Ta", "Ta", "Ta", "Ta", "Ta", "Ta", "Ta", "Ta", "Ta", "Ta", "Ta", "Ni", "Ni", "Ni", "Ni", "Ni", "Ni", "Ni", "Ni", "Ni", "Ni", "Ta", "Ta", "Ta", "Ta", "Ta"], "cartesian_positions_angstrom": [[-2.835, -6.307, -15.104], [-5.628, -6.294, -15.082], [-2.833, -1.298, -15.038], [-5.605, -11.29, -15.046], [-11.138, -11.307, -15.038], [-1.444, -3.805, -15.047], [-5.61, -1.326, -15.011], [-7.006, -8.781, -15.042], [-9.75, -8.794, -15.041], [-7.026, -3.816, -14.988], [-4.22, -8.817, -13.768], [-4.19, -3.78, -13.613], [-8.38, -1.334, -13.608], [-8.366, -11.243, -13.58], [-8.404, -6.329, -13.598], [-4.212, -6.298, -12.848], [-4.193, -1.251, -12.711], [-4.209, -11.335, -12.732], [-2.135, -2.518, -12.707], [-6.254, -10.013, -12.684], [-6.373, -5.067, -12.708], [-10.485, -10.057, -12.684], [-2.141, -5.103, -12.672], [-6.345, -2.58, -12.67], [-8.463, -3.821, -12.577], [-6.245, -7.532, -12.602], [-10.506, -7.588, -12.598], [-8.369, -8.774, -12.631], [-6.283, -12.496, -12.483], [-10.436, -12.556, -12.488], [-5.085, -3.89, -11.114], [-4.215, -8.707, -10.918], [-10.297, -6.291, -10.335], [-6.345, -6.3, -10.283], [-6.44, -10.968, -10.279], [-2.016, -1.626, -10.29], [-10.25, -10.977, -10.278], [-6.351, -1.558, -10.207], [-4.175, -10.442, -8.689], [-4.138, -6.279, -8.671], [-4.138, -1.954, -8.649], [-8.35, -2.079, -8.595], [-8.332, -6.223, -8.59], [-8.338, -10.394, -8.564], [-8.311, -8.297, -7.252], [-8.312, -4.145, -7.24], [-4.142, -8.334, -7.274], [-4.154, -4.107, -7.35], [-4.149, 0.019, -7.199], [-0.015, -0.047, -7.228], [-10.387, -8.32, -5.905], [-2.1, -4.153, -5.924], [-6.224, -8.317, -5.915], [-6.21, -4.152, -5.929], [-10.404, -12.461, -5.888], [-6.226, -12.454, -5.872], [-10.389, -10.389, -4.298], [-2.078, -6.233, -4.298], [-6.233, -10.389, -4.298], [-6.233, -6.233, -4.298], [-6.233, -2.078, -4.298], [-2.078, -2.078, -4.298], [-8.311, -10.389, -2.695], [-8.311, -6.233, -2.695], [-4.156, -10.389, -2.695], [-4.156, -6.233, -2.695], [-4.156, -2.078, -2.695], [-8.311, -2.078, -2.695], [-8.311, -8.311, -1.348], [-8.311, -4.156, -1.348], [-4.156, -8.311, -1.348], [-4.156, -4.156, -1.348], [-4.156, 0.0, -1.348], [0.0, 0.0, -1.348], [-10.389, -8.311, 0.0], [-2.078, -4.156, 0.0], [-6.233, -8.311, 0.0], [-6.233, -4.156, 0.0], [-10.389, -12.467, 0.0], [-6.233, -12.467, 0.0], [-10.389, -10.389, 1.603], [-2.078, -6.233, 1.603], [-6.233, -10.389, 1.603], [-6.233, -6.233, 1.603], [-6.233, -2.078, 1.603], [-2.078, -2.078, 1.603], [-8.311, -10.389, 3.206], [-8.311, -6.233, 3.206], [-4.156, -10.389, 3.206], [-4.156, -6.233, 3.206], [-4.156, -2.078, 3.206], [-8.311, -2.078, 3.206], [-8.311, -8.311, 4.554], [-8.311, -4.156, 4.554], [-4.156, -8.311, 4.554], [-4.156, -4.156, 4.554], [-4.156, 0.0, 4.554], [0.0, 0.0, 4.554], [-10.432, -8.312, 5.966], [-2.116, -4.237, 5.878], [-6.204, -8.31, 5.989], [-6.185, -4.195, 5.901], [-10.427, -12.387, 5.877], [-6.184, -12.428, 5.902], [-2.017, -2.129, 7.437], [-6.174, -2.028, 7.435], [-10.613, -10.431, 7.682], [-2.297, -6.194, 7.682], [-6.095, -10.454, 7.718], [-6.098, -6.169, 7.719], [-8.234, -3.773, 8.681], [-4.078, -0.389, 8.68], [-8.366, -8.316, 8.842], [-8.431, -10.739, 10.034], [-8.434, -5.89, 10.036], [-2.282, -2.0, 10.016], [-6.439, -2.162, 10.013], [-2.159, -4.562, 10.05], [-10.468, -12.066, 10.047], [-10.484, -9.558, 10.102], [-10.485, -7.072, 10.101], [-6.364, -9.536, 10.129], [-6.366, -7.096, 10.13], [-4.302, -3.344, 10.068], [-8.454, -0.82, 10.072], [-6.38, -4.65, 10.102], [-6.375, -11.981, 10.106], [-4.263, -8.315, 10.115], [-4.25, -10.802, 10.98], [-4.255, -5.829, 10.978], [-8.477, -3.335, 11.214], [-4.32, -0.827, 11.211], [-8.435, -8.315, 11.368], [-9.815, -5.803, 12.474], [-9.814, -10.829, 12.472], [-7.058, -10.806, 12.474], [-7.059, -5.821, 12.475], [-2.924, -3.298, 12.452], [-5.67, -3.346, 12.456], [-7.077, -0.866, 12.455], [-1.515, -0.814, 12.461], [-2.901, -8.319, 12.496], [-5.641, -8.314, 12.508], [-4.28, -5.813, 13.773], [-8.449, -3.339, 13.92], [-4.292, -0.825, 13.914], [-4.278, -10.823, 13.78], [-8.435, -8.316, 14.047], [-6.343, -7.052, 14.715], [-2.221, -4.578, 14.697], [-6.367, -2.084, 14.702], [-6.352, -12.051, 14.702], [-10.533, -9.583, 14.712], [-6.35, -4.581, 14.701], [-2.211, -2.077, 14.701], [-10.533, -12.055, 14.702], [-6.339, -9.58, 14.719], [-10.529, -7.052, 14.71], [-8.438, -5.799, 15.589], [-4.287, -3.347, 15.514], [-8.442, -0.818, 15.529], [-8.441, -10.831, 15.584], [-4.278, -8.315, 15.487], [-7.093, -8.316, 16.948], [-2.933, -5.82, 16.93], [-7.091, -3.323, 16.934], [-2.938, -0.831, 16.935], [-11.245, -10.816, 16.946], [-5.628, -5.829, 16.931], [-1.474, -3.328, 16.933], [-5.633, -0.839, 16.943], [-5.631, -10.816, 16.939], [-9.786, -8.324, 16.948], [-4.279, -8.336, 18.303], [-8.437, -5.834, 18.382], [-4.287, -3.306, 18.317], [-8.435, -0.833, 18.343], [-8.44, -10.812, 18.381], [-6.361, -9.564, 19.166], [-10.512, -7.086, 19.17], [-6.368, -4.568, 19.147], [-2.199, -2.077, 19.155], [-10.52, -12.061, 19.19], [-6.364, -7.086, 19.17], [-2.198, -4.569, 19.147], [-6.373, -2.073, 19.172], [-6.358, -12.057, 19.174], [-10.512, -9.566, 19.177], [-8.436, -8.323, 20.064], [-4.285, -5.836, 19.932], [-8.441, -3.325, 20.038], [-4.283, -0.847, 20.039], [-4.281, -10.793, 20.023]]}}, {"contact_face": "(110)", "contact_strains_percent": [0.9, -3.1], "area_angstrom2": 103.6, "formula": "Al23As55In24Ni40Ta61", "electron_barrier_eV": 0.66, "hole_barrier_eV": 0.7, "interface_energy_J_per_m2": 0.81, "rough_electron_barriers_at_the_semiconductors_upper_and_lower_faces_from_the_field_in_its_middle_eV": [0.78, 0.54], "depth_of_the_deepest_atom_whose_bonding_differs_from_the_bulks_angstrom": 4.3, "k_mesh": [4, 2, 1], "largest_force_eV_per_angstrom": 0.05, "relaxation_settled": true, "thickest_mixed_layer_angstrom": 1.7, "contact_atoms": 101, "contact_atoms_over_3.6_angstrom_from_the_semiconductors": 50, "structure_from_the_learned_potential": {"lattice_angstrom": [[-8.311, 0.0, 0.0], [-4.156, -12.467, 0.0], [-2.365, 1.249, 38.006]], "species": ["Ta", "Ta", "Ta", "Ta", "Ta", "Ta", "Ta", "Ta", "Ta", "Ta", "Ta", "Ta", "Ta", "Ta", "Ta", "As", "Ni", "Ni", "Ni", "As", "Ni", "Ni", "Ni", "Ni", "As", "Ni", "Ni", "Ni", "As", "As", "As", "Ta", "As", "In", "In", "In", "In", "In", "In", "As", "As", "As", "As", "As", "As", "Al", "Al", "Al", "Al", "Al", "Al", "As", "As", "As", "As", "As", "As", "In", "In", "In", "In", "In", "In", "As", "As", "As", "As", "As", "As", "Al", "Al", "Al", "Al", "Al", "Al", "As", "As", "As", "As", "As", "As", "In", "In", "In", "In", "In", "In", "As", "As", "As", "As", "As", "As", "Al", "Al", "Al", "Al", "Al", "Al", "As", "As", "As", "As", "As", "As", "In", "In", "In", "In", "In", "In", "As", "As", "As", "As", "As", "Al", "As", "Al", "Al", "As", "Al", "Al", "Ni", "Ni", "Ni", "As", "Ni", "As", "Ni", "Ni", "As", "Ni", "Ni", "Ni", "As", "As", "Ni", "Ta", "Ta", "Ta", "Ta", "Ta", "Ta", "Ta", "Ta", "Ta", "Ta", "Ta", "Ta", "Ta", "Ta", "Ta", "Ta", "Ta", "Ta", "Ta", "Ta", "Ni", "Ni", "Ni", "Ni", "Ni", "Ni", "Ni", "Ni", "Ni", "Ni", "Ta", "Ta", "Ta", "Ta", "Ta", "Ta", "Ta", "Ta", "Ta", "Ta", "Ta", "Ta", "Ta", "Ta", "Ta", "Ta", "Ta", "Ta", "Ta", "Ta", "Ni", "Ni", "Ni", "Ni", "Ni", "Ni", "Ni", "Ni", "Ni", "Ni", "Ta", "Ta", "Ta", "Ta", "Ta"], "cartesian_positions_angstrom": [[-8.835, -3.866, -14.962], [-7.472, -1.398, -14.938], [-3.337, -8.851, -14.921], [-4.683, -11.358, -14.919], [-4.679, -1.362, -14.917], [-7.468, -11.357, -14.884], [-4.692, -6.351, -14.893], [-7.477, -6.386, -14.889], [-3.326, -3.881, -14.902], [-8.851, -8.846, -14.858], [-10.264, -6.355, -13.679], [-1.922, -1.4, -13.556], [-6.146, -8.853, -13.486], [-6.062, -3.905, -13.492], [-10.206, -11.325, -13.453], [-4.017, -10.061, -12.625], [-6.068, -1.439, -12.573], [-8.147, -0.189, -12.62], [-8.205, -5.149, -12.59], [-8.173, -2.68, -12.592], [-3.984, -2.618, -12.56], [-4.013, -7.584, -12.514], [-6.097, -6.38, -12.526], [-1.907, -3.891, -12.538], [-3.956, -0.152, -12.513], [-10.261, -8.79, -12.469], [-8.126, -10.067, -12.472], [-6.054, -11.35, -12.449], [-3.952, -5.104, -12.434], [-8.246, -7.555, -12.387], [-10.709, -12.305, -10.922], [-10.394, -6.387, -10.837], [-5.264, -7.436, -10.554], [-1.072, -0.308, -10.394], [-6.835, -5.146, -10.305], [-6.364, -9.943, -10.209], [-5.963, -2.448, -10.137], [-10.323, -9.583, -10.045], [-2.162, -3.355, -10.074], [-3.819, -6.295, -8.798], [-8.671, -6.258, -8.743], [-8.268, -2.108, -8.64], [-4.147, -10.348, -8.596], [-3.97, -2.126, -8.522], [-8.3, -10.296, -8.5], [-8.261, -8.221, -7.225], [-8.499, -4.235, -7.282], [-4.085, -8.286, -7.248], [-4.269, -4.217, -7.28], [-4.063, 0.03, -7.256], [0.083, 0.018, -7.254], [-10.345, -8.302, -5.882], [-2.206, -4.177, -5.886], [-6.176, -8.266, -5.912], [-6.362, -4.183, -5.963], [-10.311, -12.479, -5.92], [-6.155, -12.461, -5.907], [-10.389, -10.389, -4.298], [-2.078, -6.233, -4.298], [-6.233, -10.389, -4.298], [-6.233, -6.233, -4.298], [-6.233, -2.078, -4.298], [-2.078, -2.078, -4.298], [-8.311, -10.389, -2.695], [-8.311, -6.233, -2.695], [-4.156, -10.389, -2.695], [-4.156, -6.233, -2.695], [-4.156, -2.078, -2.695], [-8.311, -2.078, -2.695], [-8.311, -8.311, -1.348], [-8.311, -4.156, -1.348], [-4.156, -8.311, -1.348], [-4.156, -4.156, -1.348], [-4.156, 0.0, -1.348], [0.0, 0.0, -1.348], [-10.389, -8.311, 0.0], [-2.078, -4.156, 0.0], [-6.233, -8.311, 0.0], [-6.233, -4.156, 0.0], [-10.389, -12.467, 0.0], [-6.233, -12.467, 0.0], [-10.389, -10.389, 1.603], [-2.078, -6.233, 1.603], [-6.233, -10.389, 1.603], [-6.233, -6.233, 1.603], [-6.233, -2.078, 1.603], [-2.078, -2.078, 1.603], [-8.311, -10.389, 3.206], [-8.311, -6.233, 3.206], [-4.156, -10.389, 3.206], [-4.156, -6.233, 3.206], [-4.156, -2.078, 3.206], [-8.311, -2.078, 3.206], [-8.311, -8.311, 4.554], [-8.311, -4.156, 4.554], [-4.156, -8.311, 4.554], [-4.156, -4.156, 4.554], [-4.156, 0.0, 4.554], [0.0, 0.0, 4.554], [-10.401, -8.257, 5.873], [-2.121, -4.262, 5.907], [-6.185, -8.254, 5.938], [-6.188, -4.24, 5.932], [-10.414, -12.397, 5.917], [-6.246, -12.54, 5.875], [-5.841, -2.071, 7.389], [-5.924, -10.443, 7.405], [-2.636, -2.177, 7.461], [-10.82, -10.269, 7.507], [-6.227, -6.241, 7.679], [-2.128, -6.294, 7.668], [-8.33, -10.107, 8.428], [-8.429, -2.439, 8.32], [-4.26, -6.486, 9.513], [-8.25, -6.266, 9.482], [-3.51, -3.989, 9.888], [-9.178, -3.967, 9.974], [-5.068, -1.221, 9.952], [-3.536, -9.155, 9.982], [-7.734, -0.954, 10.018], [-4.972, -11.273, 10.002], [-8.924, -8.562, 10.155], [-7.845, -11.639, 10.174], [-4.329, -2.656, 11.743], [-4.272, -7.572, 11.754], [-8.455, -5.2, 11.869], [-6.412, -3.914, 11.89], [-2.235, -3.896, 11.906], [-6.388, -8.81, 11.916], [-6.37, -6.376, 11.963], [-10.484, -8.846, 11.921], [-2.187, -1.398, 11.97], [-6.353, -11.351, 11.968], [-6.376, -1.332, 11.961], [-8.417, -10.096, 12.06], [-2.21, -6.386, 12.045], [-10.481, -11.302, 12.04], [-0.132, -0.086, 12.087], [-4.292, -10.038, 12.913], [-4.318, -5.103, 12.914], [-8.443, -2.652, 12.93], [-4.264, -0.151, 12.966], [-8.437, -7.618, 13.02], [-5.692, -2.643, 14.286], [-5.672, -7.602, 14.303], [-2.915, -2.634, 14.306], [-7.053, -5.112, 14.313], [-9.845, -5.112, 14.332], [-2.903, -7.605, 14.345], [-7.018, -10.088, 14.356], [-1.544, -0.144, 14.37], [-7.037, -0.12, 14.369], [-9.846, -10.096, 14.402], [-4.291, -5.118, 15.665], [-8.436, -7.604, 15.726], [-4.286, -0.137, 15.698], [-4.287, -10.093, 15.686], [-8.446, -2.63, 15.676], [-4.295, -2.634, 16.489], [-8.444, -5.117, 16.501], [-8.433, -10.103, 16.529], [-4.291, -7.608, 16.508], [-0.134, -0.133, 16.515], [-2.215, -3.873, 16.509], [-6.36, -6.362, 16.514], [-6.361, -11.349, 16.536], [-10.524, -8.85, 16.543], [-6.368, -1.388, 16.515], [-2.214, -1.386, 17.31], [-6.367, -3.873, 17.296], [-6.355, -8.852, 17.329], [-2.216, -6.357, 17.312], [-10.52, -11.35, 17.318], [-4.946, -1.329, 18.705], [-9.1, -3.826, 18.705], [-9.1, -8.808, 18.728], [-4.946, -6.317, 18.714], [-4.94, -11.302, 18.721], [-3.636, -3.919, 18.702], [-7.791, -6.411, 18.714], [-7.788, -11.401, 18.724], [-3.634, -8.904, 18.726], [-7.789, -1.428, 18.71], [-6.38, -3.867, 20.101], [-2.203, -6.37, 20.113], [-10.525, -11.343, 20.125], [-6.362, -8.854, 20.134], [-2.208, -1.382, 20.11], [-6.37, -1.381, 20.897], [-2.206, -3.878, 20.891], [-10.521, -8.854, 20.922], [-6.377, -6.366, 20.904], [-6.36, -11.35, 20.904], [-4.297, -2.626, 20.9], [-8.448, -5.123, 20.923], [-8.447, -10.102, 20.929], [-4.284, -7.615, 20.927], [-0.128, -0.132, 20.916], [-4.291, -0.133, 21.718], [-8.441, -2.631, 21.746], [-8.453, -7.612, 21.766], [-4.293, -5.119, 21.672], [-4.276, -10.098, 21.775]]}, "structure_relaxed_in_r2scan": {"lattice_angstrom": [[-8.311, 0.0, 0.0], [-4.156, -12.467, 0.0], [-2.372, 1.219, 38.033]], "species": ["Ta", "Ta", "Ta", "Ta", "Ta", "Ta", "Ta", "Ta", "Ta", "Ta", "Ta", "Ta", "Ta", "Ta", "Ta", "As", "Ni", "Ni", "Ni", "As", "Ni", "Ni", "Ni", "Ni", "As", "Ni", "Ni", "Ni", "As", "As", "As", "Ta", "As", "In", "In", "In", "In", "In", "In", "As", "As", "As", "As", "As", "As", "Al", "Al", "Al", "Al", "Al", "Al", "As", "As", "As", "As", "As", "As", "In", "In", "In", "In", "In", "In", "As", "As", "As", "As", "As", "As", "Al", "Al", "Al", "Al", "Al", "Al", "As", "As", "As", "As", "As", "As", "In", "In", "In", "In", "In", "In", "As", "As", "As", "As", "As", "As", "Al", "Al", "Al", "Al", "Al", "Al", "As", "As", "As", "As", "As", "As", "In", "In", "In", "In", "In", "In", "As", "As", "As", "As", "As", "Al", "As", "Al", "Al", "As", "Al", "Al", "Ni", "Ni", "Ni", "As", "Ni", "As", "Ni", "Ni", "As", "Ni", "Ni", "Ni", "As", "As", "Ni", "Ta", "Ta", "Ta", "Ta", "Ta", "Ta", "Ta", "Ta", "Ta", "Ta", "Ta", "Ta", "Ta", "Ta", "Ta", "Ta", "Ta", "Ta", "Ta", "Ta", "Ni", "Ni", "Ni", "Ni", "Ni", "Ni", "Ni", "Ni", "Ni", "Ni", "Ta", "Ta", "Ta", "Ta", "Ta", "Ta", "Ta", "Ta", "Ta", "Ta", "Ta", "Ta", "Ta", "Ta", "Ta", "Ta", "Ta", "Ta", "Ta", "Ta", "Ni", "Ni", "Ni", "Ni", "Ni", "Ni", "Ni", "Ni", "Ni", "Ni", "Ta", "Ta", "Ta", "Ta", "Ta"], "cartesian_positions_angstrom": [[-8.83, -3.848, -14.938], [-7.468, -1.387, -14.912], [-3.328, -8.83, -14.9], [-4.67, -11.325, -14.917], [-4.678, -1.343, -14.902], [-7.471, -11.323, -14.869], [-4.684, -6.323, -14.845], [-7.478, -6.366, -14.868], [-3.328, -3.851, -14.854], [-8.842, -8.822, -14.836], [-10.268, -6.316, -13.656], [-1.938, -1.389, -13.508], [-6.16, -8.852, -13.467], [-6.071, -3.888, -13.422], [-10.207, -11.276, -13.412], [-4.035, -10.038, -12.607], [-6.07, -1.39, -12.584], [-8.141, -0.132, -12.668], [-8.198, -5.111, -12.574], [-8.173, -2.649, -12.588], [-3.993, -2.615, -12.521], [-4.011, -7.601, -12.532], [-6.088, -6.384, -12.531], [-1.915, -3.852, -12.571], [-3.973, -0.122, -12.528], [-10.237, -8.75, -12.464], [-8.131, -10.05, -12.476], [-6.065, -11.339, -12.49], [-3.952, -5.095, -12.377], [-8.241, -7.512, -12.382], [-10.789, -12.339, -10.876], [-10.434, -6.398, -10.866], [-5.24, -7.487, -10.566], [-1.136, -0.401, -10.465], [-6.818, -5.204, -10.307], [-6.353, -9.976, -10.217], [-5.935, -2.476, -10.175], [-10.27, -9.7, -10.098], [-2.14, -3.39, -10.088], [-3.876, -6.267, -8.791], [-8.656, -6.27, -8.739], [-8.24, -2.144, -8.654], [-4.134, -10.347, -8.609], [-3.949, -2.126, -8.532], [-8.28, -10.332, -8.488], [-8.26, -8.244, -7.233], [-8.507, -4.256, -7.273], [-4.092, -8.286, -7.253], [-4.294, -4.196, -7.271], [-4.054, 0.0, -7.243], [0.096, 0.005, -7.276], [-10.345, -8.3, -5.884], [-2.219, -4.178, -5.883], [-6.18, -8.271, -5.907], [-6.375, -4.182, -5.941], [-10.308, -12.482, -5.916], [-6.14, -12.464, -5.906], [-10.389, -10.389, -4.298], [-2.078, -6.233, -4.298], [-6.233, -10.389, -4.298], [-6.233, -6.233, -4.298], [-6.233, -2.078, -4.298], [-2.078, -2.078, -4.298], [-8.311, -10.389, -2.695], [-8.311, -6.233, -2.695], [-4.156, -10.389, -2.695], [-4.156, -6.233, -2.695], [-4.156, -2.078, -2.695], [-8.311, -2.078, -2.695], [-8.311, -8.311, -1.348], [-8.311, -4.156, -1.348], [-4.156, -8.311, -1.348], [-4.156, -4.156, -1.348], [-4.156, 0.0, -1.348], [0.0, 0.0, -1.348], [-10.389, -8.311, 0.0], [-2.078, -4.156, 0.0], [-6.233, -8.311, 0.0], [-6.233, -4.156, 0.0], [-10.389, -12.467, 0.0], [-6.233, -12.467, 0.0], [-10.389, -10.389, 1.603], [-2.078, -6.233, 1.603], [-6.233, -10.389, 1.603], [-6.233, -6.233, 1.603], [-6.233, -2.078, 1.603], [-2.078, -2.078, 1.603], [-8.311, -10.389, 3.206], [-8.311, -6.233, 3.206], [-4.156, -10.389, 3.206], [-4.156, -6.233, 3.206], [-4.156, -2.078, 3.206], [-8.311, -2.078, 3.206], [-8.311, -8.311, 4.554], [-8.311, -4.156, 4.554], [-4.156, -8.311, 4.554], [-4.156, -4.156, 4.554], [-4.156, 0.0, 4.554], [0.0, 0.0, 4.554], [-10.401, -8.254, 5.866], [-2.121, -4.259, 5.904], [-6.177, -8.255, 5.93], [-6.186, -4.236, 5.935], [-10.416, -12.384, 5.921], [-6.239, -12.524, 5.875], [-5.87, -2.061, 7.4], [-5.922, -10.432, 7.422], [-2.648, -2.163, 7.462], [-10.806, -10.262, 7.534], [-6.223, -6.247, 7.679], [-2.148, -6.296, 7.655], [-8.319, -10.098, 8.406], [-8.446, -2.438, 8.316], [-4.242, -6.443, 9.482], [-8.29, -6.284, 9.389], [-3.483, -3.969, 9.89], [-9.125, -3.969, 9.995], [-5.1, -1.226, 9.955], [-3.512, -9.235, 9.982], [-7.786, -0.993, 10.06], [-4.998, -11.286, 10.014], [-8.855, -8.577, 10.179], [-7.939, -11.604, 10.202], [-4.327, -2.654, 11.71], [-4.266, -7.585, 11.725], [-8.457, -5.212, 11.903], [-6.404, -3.928, 11.91], [-2.236, -3.915, 11.926], [-6.38, -8.81, 11.912], [-6.368, -6.391, 12.033], [-10.476, -8.846, 11.929], [-2.198, -1.412, 11.974], [-6.359, -11.366, 11.978], [-6.391, -1.326, 11.996], [-8.414, -10.11, 12.101], [-2.199, -6.412, 12.034], [-10.477, -11.294, 12.026], [-0.15, -0.102, 12.123], [-4.288, -10.048, 12.864], [-4.308, -5.12, 12.884], [-8.446, -2.669, 12.885], [-4.268, -0.166, 12.949], [-8.444, -7.647, 13.018], [-5.693, -2.652, 14.26], [-5.659, -7.622, 14.293], [-2.928, -2.641, 14.272], [-7.04, -5.126, 14.316], [-9.833, -5.121, 14.303], [-2.9, -7.607, 14.33], [-7.016, -10.097, 14.333], [-1.569, -0.155, 14.369], [-7.052, -0.118, 14.337], [-9.842, -10.104, 14.38], [-4.29, -5.117, 15.648], [-8.44, -7.617, 15.731], [-4.288, -0.142, 15.686], [-4.299, -10.096, 15.665], [-8.446, -2.635, 15.655], [-4.298, -2.639, 16.487], [-8.445, -5.115, 16.504], [-8.438, -10.109, 16.527], [-4.292, -7.61, 16.516], [-0.136, -0.134, 16.509], [-2.212, -3.874, 16.503], [-6.358, -6.366, 16.52], [-6.365, -11.358, 16.548], [-10.53, -8.853, 16.547], [-6.372, -1.39, 16.505], [-2.217, -1.4, 17.322], [-6.369, -3.872, 17.311], [-6.352, -8.866, 17.348], [-2.223, -6.354, 17.324], [-10.527, -11.356, 17.332], [-4.947, -1.343, 18.718], [-9.099, -3.839, 18.729], [-9.09, -8.823, 18.749], [-4.942, -6.333, 18.738], [-4.94, -11.321, 18.734], [-3.643, -3.905, 18.72], [-7.791, -6.396, 18.729], [-7.793, -11.388, 18.746], [-3.629, -8.888, 18.75], [-7.795, -1.414, 18.726], [-6.387, -3.867, 20.126], [-2.198, -6.368, 20.129], [-10.526, -11.353, 20.142], [-6.36, -8.858, 20.155], [-2.206, -1.384, 20.132], [-6.374, -1.385, 20.936], [-2.203, -3.875, 20.93], [-10.525, -8.86, 20.957], [-6.379, -6.366, 20.944], [-6.361, -11.353, 20.944], [-4.3, -2.625, 20.944], [-8.446, -5.121, 20.967], [-8.448, -10.107, 20.965], [-4.28, -7.616, 20.964], [-0.131, -0.13, 20.957], [-4.294, -0.142, 21.778], [-8.44, -2.634, 21.809], [-8.458, -7.609, 21.801], [-4.292, -5.121, 21.716], [-4.276, -10.098, 21.832]]}}], "notes_on_the_results": {"notes": ["in cell 2 the two interfaces together are rich in the semiconductor's anions, as the search could choose among a face's endings and add atoms; a real contact with fewer to draw on could have another barrier", "in 1 of its 2 cells the two crystals have mixed, so the interface isn't abrupt: the barrier there is that of the mixed layer found, and not of the contact's own crystal and face, and the interface energy includes the heat of that reaction, as far as this thin cell and short search let it go", "the search could add or remove atoms at the chemical potentials given, as if from a reservoir, and the interface energy includes what that gained; had the two crystals been their only source, with pure elements left over or the alloy's proportions shifted, the same cells would give 1.12 J/m², or less if those elements reacted in turn", "along (001) this ordered alloy is a stack of pure planes, and the search tried only three of each face's four endings, so which parent compound's layer meets the contact, and a surplus of up to a plane, may come from that limit or from only a slight preference"]}, "run_times": ["structure search with the learned potential PET-MAD, 6 runs (129 to 203 atoms): 788 to 1,350 s each on 16 vCPUs (AMD EPYC).", "r²SCAN relaxation in our DFT code, 2 runs (193 to 203 atoms): 274 to 317 s each on 60 vCPUs (AMD EPYC, Intel Xeon).", "r²SCAN single point in our DFT code (193 atoms): 570 s on 60 vCPUs (AMD EPYC).", "r²SCAN single point in our DFT code (203 atoms): 240 s on 60 vCPUs (Intel Xeon)."]}